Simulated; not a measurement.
{"formula": "Ag6Au", "space_group": "R-3m", "property": "electric field gradients and quadrupole couplings", "method": {"name": "r²SCAN", "program": "dft", "known_error": "In our tests on 74 crystals, 83 quadrupole couplings of various elements lay typically 10% from the measured ones, and within 25% four times in five, though small ones can be far off."}, "notes": ["Spin–orbit coupling is left out, which can move the gradients at and beside Au. In our tests it moved some heavy elements' by next to nothing, and Bi's in Bi₂Se₃ by over half."], "caution": "Some of these results are doubtful; see the notes after them.", "structure": {"cell": {"a": 4.615, "c": 19.851}, "sites": [["Ag", "6c", 0, 0, 0.1426], ["Ag", "6c", 0, 0, 0.2854], ["Ag", "6c", 0, 0, 0.4289], ["Au", "3a", 0, 0, 0]], "relaxed_in": "r²SCAN", "starting_structure": "a calculated one from the Alexandria database"}, "values": {"sites": null}, "ground_state": {"method": "r²SCAN", "program": "dft", "energy_above_hull_meV_per_atom": 34, "magnetic_order": "none"}, "notes_on_the_results": {"notes": ["The gradients are for atoms at rest. Vzz is the tensor's principal value of largest size, in 10²¹ V/m², and η its asymmetry. C_Q is the size of eQVzz/h, for ¹⁹⁷Au, which has spin 3/2 and Q = +547 mb (Stone, IAEA, INDC(NDS)-0833, 2021). A site's number counts its element's sites in the structure's order. None is given as a value, since a gradient at Au didn't settle.", "The gradient at Au didn't settle, since its Vzz of about −0.46 changes by 0.31 on a coarser mesh of k-points.", "Vzz at other sites: Ag1 −1.22, Ag2 +1.25, Ag3 +0.17. Vzz at Ag3 is unsure, since it changes much with the k-points.", "At another element's site that isn't called unsure, a coarser mesh of k-points may change the gradient by up to a quarter, or by 0.04 × 10²¹ V/m² where it is small."]}, "run_times": {"this_property": ["r²SCAN single point with electric field gradients (7 atoms, 4,000 k-points, 800 eV cutoff): 23 s on 16 vCPUs (AMD EPYC).", "r²SCAN single point with electric field gradients (7 atoms, 1,568 k-points, 800 eV cutoff): 52 s on 4 vCPUs (AMD EPYC).", "Together these used 9.6 vCPU-minutes."]}}